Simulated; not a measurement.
{"formula": "Ca2NbN3", "space_group": "C2/c", "property": "band gap under pressure", "method": {"name": "r²SCAN, from cells of slightly less and more volume with the shape and atoms relaxed, at 0 K", "program": "dft", "known_error": "In our tests of r²SCAN on nine mostly stiff crystals without moments, the gap's dE/d ln V was on average 1.0 eV from the measured one and its dE/dP 7 meV per GPa, though a soft crystal's error per GPa can be many times that."}, "notes": ["The remaining notes are on the crystal's structure and ground state.", "The gap in r²SCAN is typically 20 to 30% too narrow, by our tests."], "caution": "Some of these results are doubtful; see the notes after them.", "values": {"gap_slope_with_pressure_meV_per_GPa": -4.0, "gap_slope_with_log_volume_eV": 0.5, "least_direct_gap_slope_with_log_volume_eV": 0.8, "hydrostatic_bulk_modulus_GPa": 124}, "structure": {"cell": {"a": 10.343, "b": 6.724, "c": 5.949, "beta": 116.94}, "sites": [["Ca", "8f", 0.1672, 0.0837, 0.0798], ["Nb", "4e", 0, 0.4195, 0.25], ["N", "4e", 0, 0.1332, 0.25], ["N", "8f", 0.1416, 0.4385, 0.0617]], "relaxed_in": "r²SCAN", "starting_structure": "a guess, made by putting other elements into another crystal's structure, and relaxing or resizing it with learned potentials"}, "ground_state": {"method": "r²SCAN", "program": "dft", "energy_above_hull_meV_per_atom": 17, "band_gap_eV": 1.44, "magnetic_order": "none"}, "notes_on_the_results": {"notes": ["With 2% less and more volume (steps of 0.02 in ln V), and the shape and atoms relaxed, the pressure changes by +2.59 and −2.36 GPa, which is a bulk modulus of 124 GPa. Each 1% of volume changes a by 0.29%, b by 0.40% and c by 0.29%, and the angles too.", "The r²SCAN gap changes by −10 meV when squeezed and by +10 meV when stretched, so dE/d ln V is 0.50 eV and dE/dP is −4.0 meV per GPa.", "The least direct gap changes by −19 meV when squeezed and by +13 meV when stretched, so its dE/d ln V is 0.80 eV and its dE/dP is −6.5 meV per GPa.", "A slope of under 1 eV in the volume is within the method's error, so even its sign is unsure.", "The remaining notes are on the crystal's structure and ground state.", "The crystal lies 17 meV per atom above another structure of this formula, one from our own calculations in space group Cc."]}, "run_times": {"this_property": ["r²SCAN relaxation in a fixed cell, 9 runs (12 atoms, 240 k-points): from 12 s (3 steps) to 23 s (2 steps) on 16 vCPUs, summing to 2.6 min.", "r²SCAN single point with band energies, 3 runs (12 atoms, 48 k-points): from 15 s (bands at 69 k-points) to 18 s (bands at 71 k-points) on 4 vCPUs (AMD EPYC), summing to 50 s.", "Together these used 45 vCPU-minutes."]}}